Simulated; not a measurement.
{"formula": "NiPO4", "space_group": "P2_1/c", "property": "magnetic ground state among collinear orders", "method": {"name": "r²SCAN+U (U = 2.4 eV on Ni)", "program": "dft", "known_error": "On oxides and halides with a U in our tests, it told rightly whether a magnet has a net moment or is an antiferromagnet in 158 of 184, missed measured ordered moments by 0.3 μB on average, and gave an order to 10 of 11 that really have none. Its competing phases and elements may have used any of our builds. Put on one zero, their energies agreed within 0.13 meV per atom in nine of ten, but about one magnetic run in fifty ended in another state."}, "notes": ["The moments are spins alone, and a site's is that within a sphere whose radius is about 0.4 of its atom's shortest bond.", "A label such as O1 counts that element's sites, in the structure's order.", "In our tests on oxides, the gap in r²SCAN with a U missed measured ones by 0.5 eV on average, and was about as often too wide as too narrow."], "caution": "Some of these results are doubtful; see the notes after them.", "structure": {"cell": {"a": 4.985, "b": 9.984, "c": 8.689, "beta": 122.1}, "sites": [["Ni", "4e", 0.1673, 0.1722, 0.4654], ["P", "4e", 0.1275, 0.6012, 0.8031], ["O", "4e", 0.1275, 0.6506, 0.9706], ["O", "4e", 0.092, 0.0523, 0.2866], ["O", "4e", 0.1451, 0.1592, 0.8761], ["O", "4e", 0.4438, 0.645, 0.8266]], "relaxed_in": "r²SCAN+U (U = 2.4 eV on Ni)", "starting_structure": "a calculated one from the Alexandria database"}, "values": {"magnetic_order": "antiferromagnetic", "kind_of_order_is_decided_in_this_method": true, "net_moment_μB_per_formula_unit": 0.0, "site_moments_μB": {"Ni": [2.0, -2.0], "O1": [0.13, -0.13], "O2": [0.12, -0.12], "O3": [0.15, -0.15], "O4": [0.16, -0.16]}, "list_of_orders": [{"order": "the ground state's order (spins opposed in all of the Ni–Ni pairs at 4.07 Å, none at 4.55 Å and all at 4.60 Å)", "energy_meV_per_magnetic_atom": -26}, {"order": "spins opposed in none of the Ni–Ni pairs at 4.07 Å, all at 4.55 Å and all at 4.60 Å", "energy_meV_per_magnetic_atom": -24}, {"order": "spins opposed in all of the Ni–Ni pairs at 4.07 Å, none at 4.55 Å and none at 4.60 Å", "energy_meV_per_magnetic_atom": -22}, {"order": "spins opposed in none of the Ni–Ni pairs at 4.07 Å, all at 4.55 Å and none at 4.60 Å", "energy_meV_per_magnetic_atom": -18.8}, {"order": "parallel spins", "energy_meV_per_magnetic_atom": 0}]}, "ground_state": {"method": "r²SCAN+U", "program": "dft", "energy_above_hull_meV_per_atom": 207}, "notes_on_the_results": {"notes": ["By their coarse meshes of k-points, the list's energies can be several meV off.", "Another structure of this formula, one from the Materials Project in space group P2_1/m, lies 83 meV per atom below the crystal.", "Spins are opposed in all of the Ni–Ni pairs at 4.00 Å and in all at 4.59 Å. The spins form alternating (1 0 −2) layers, 1.9 to 2.1 Å apart.", "This is the lowest state found from 14 collinear starts. The list's distances and energies, per Ni, are from rougher runs with fewer k-points, on the structure relaxed from parallel spins. With the two compared states relaxed and with the full k-points, this state lies 28 meV per Ni below parallel spins. The list leaves out further states, from −18.4 up.", "The electrons with a U may settle in several states, and this is the lowest that a search found in this cell."]}}